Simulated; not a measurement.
{"reaction": "TiCl3(OEt) → TiCl3 + OEt", "what": "Loss of OEt from trichloro(ethoxo)titanium as a radical, in the gas", "ligands": {"OEt": "ethoxo"}, "about": "Each species is calculated as one uncharged molecule in vacuum, in its lowest form found, whatever its form in a real solid, liquid or vapour. Molecules are chosen to fill series, and some have never been made.", "series": ["Loss of OEt from MCl3(OEt) as a radical, in the gas", "Loss of X from TiCl3X as a radical, in the gas", "Loss of OEt from Ti(OEt)Z3 as a radical, in the gas"], "method": {"program": "The DFT code, in Gaussian basis sets, with all electrons and scalar relativity (X2C).", "structures": "Shapes, conformers and spins were searched with the learned potential OrbMol-v2. The lowest few of each spin were then relaxed in PBE0-D3(BJ), which also gave the harmonic vibrations. That used x2c-TZVPPall on C and H, and the energies' basis on other atoms.", "energies": "Single points on those structures, each with a search for lower electronic states, in x2c-TZVPPall (quadruple zeta from K on) with added diffuse functions, and with no counterpoise correction. Open shells are unrestricted, and so is a singlet where that lowers it. Each species has the spin that is lowest in ωB97M-V, which is the main method. ωB97M(2) is a double hybrid. Its second-order term can fail badly for a partly filled d shell, above all in the first row.", "CCSD(T)": "On restricted Hartree–Fock orbitals, in x2c-TZVPPall, plus MP2's change on going to x2c-QZVPPall with added diffuse functions. Hf to Hg instead have cc-pwCVTZ-PP and cc-pwCVQZ-PP, with core potentials. The valence is correlated, with any shells just under it, and the rest is frozen. It isn't extrapolated to a complete basis.", "thermal_terms": "An ideal gas at 1 bar, of rigid rotors with PBE0-D3(BJ)'s unscaled harmonic vibrations. The entropy of modes under about 100 cm⁻¹ is damped by Grimme's formula. Only one conformer counts, so entropies and free energies of floppy molecules are rough. All the methods share these terms, and the spin–orbit shift.", "charges_and_bond_orders": "Intrinsic charges and spin populations come from the DFT code's own form of intrinsic atomic orbitals, and bond orders are Wiberg–Mayer indices in similar orbitals.", "spin_orbit_coupling": "Only degenerate radicals' first-order lowering is counted, from their PBE0 orbitals, or for a free atom from the DFT code's built-in PBE atom."}, "check_against_measurements": "This reaction counts as unchecked, as the check had too few cases like it. On 30 measured transition metals' bond enthalpies (nearly all to F, Cl or methyl, and none of them to Zr or Hf), ωB97M-V is off by a mean of 18 kJ/mol (4.8%), and passes the marks that were set beforehand.", "check_of_the_search": "Of 139 random reactions that were searched again, with 2.5 times the effort and other random starts, 0 of 263 species and 2 of 32 saddles came out over 4 kJ/mol lower. The largest fall in a barrier was 41 kJ/mol (13%). The reaction enthalpies moved by a mean of 0.1 kJ/mol (0.04%). That leaves out 1 whose repeat hadn't ended.", "doubts": ["Some of these results are doubtful; see the notes after them."], "products_less_reactants": {"enthalpy_at_298_K_kJ_per_mol": {"ωB97M-V": 370.4, "PBE0-D3(BJ)": 376.4, "r²SCAN-D4": 403.5, "ωB97M(2)": 406.1, "CCSD(T)": 412.4}, "agreement": "The 5 values agree on its sign. They span 42 kJ/mol, or 11% of ωB97M-V's.", "its_parts_kJ_per_mol": {"ωB97M-V electronic energy": 385.9, "spin–orbit shift": 0.0, "PBE0-D3(BJ) zero-point energy": -17.3, "heating to 298 K": 1.8}, "PBE0-D3(BJ)_entropy_at_298_K_J_per_mol_K": 177, "ωB97M-V_Gibbs_energy_at_1_bar_kJ_per_mol": {"298 K": 318, "500 K": 280, "700 K": 242}, "D3(BJ)_dispersion's_part_of_PBE0's_value_kJ_per_mol": 12.2}, "the_broken_bond_in_PBE0-D3(BJ)": {"ligand": "OEt", "distances_Å": {"Ti–O": 1.716}, "bond_order": 1.23, "relaxed_force_constant_N_per_m": 510, "ligand's_intrinsic_charge_e": -0.17, "ligand's_Bader_charge_e": -0.43, "electronic_energy_to_part_the_unrelaxed_fragments_kJ_per_mol": 424, "their_relaxation_afterwards_kJ_per_mol": {"the rest": -25, "the ligand": -6}}, "ceilings_on_the_rate": {"method": "A rough ceiling, as no path was searched: the equilibrium constant, times the rate at which the two products would rejoin if every collision of hard spheres 5 Å across did so, and at most kT/h. A barrier to rejoining, a change of spin or the need to line up makes the real rate lower, perhaps by powers of ten. It's the forward rate alone, in the high-pressure limit, so a small molecule at a reactor's pressure can be far slower, and a surface far faster. The rates aren't checked against measurements, and an error of 10 kJ/mol changes one 8-fold at 300 °C. The methods share their entropies, whose error can be tenfold too, and isn't in the spread.", "200 °C": {"log10_of_the_rate_per_s": {"ωB97M-V": -21.6, "PBE0-D3(BJ)": -22.3, "r²SCAN-D4": -25.3, "ωB97M(2)": -25.6, "CCSD(T)": -26.3}, "spread_across_methods_in_powers_of_ten": 4.6, "in_ωB97M-V": {"set_by": "the products' parting", "ΔH_kJ_per_mol": 369, "log10_of_the_prefactor_of_exp(−ΔH/RT)_per_s": 19.2}}, "300 °C": {"log10_of_the_rate_per_s": {"ωB97M-V": -14.5, "PBE0-D3(BJ)": -15.0, "r²SCAN-D4": -17.5, "ωB97M(2)": -17.7, "CCSD(T)": -18.3}, "spread_across_methods_in_powers_of_ten": 3.8, "in_ωB97M-V": {"set_by": "the products' parting", "ΔH_kJ_per_mol": 369, "log10_of_the_prefactor_of_exp(−ΔH/RT)_per_s": 19.1}}, "400 °C": {"log10_of_the_rate_per_s": {"ωB97M-V": -9.4, "PBE0-D3(BJ)": -9.9, "r²SCAN-D4": -12.0, "ωB97M(2)": -12.2, "CCSD(T)": -12.7}, "spread_across_methods_in_powers_of_ten": 3.3, "in_ωB97M-V": {"set_by": "the products' parting", "ΔH_kJ_per_mol": 368, "log10_of_the_prefactor_of_exp(−ΔH/RT)_per_s": 19.1}}}, "species": [{"species": "TiCl3(OEt)", "name": "trichloro(ethoxo)titanium", "formula": "C2H5Cl3OTi", "spin": "singlet", "starts_relaxed": {"by the learned potential": 24, "by DFT, until clearly higher": 2}, "in_PBE0-D3(BJ)": {"bonds_to_the_centre": [{"ligand": "Cl", "count": 3, "distances_Å": {"Ti–Cl": 2.19}, "bond_order": 0.99, "relaxed_force_constant_N_per_m": 247, "ligand's_intrinsic_charge_e": -0.36}, {"ligand": "OEt", "count": 1, "distances_Å": {"Ti–O": 1.716}, "bond_order": 1.23, "relaxed_force_constant_N_per_m": 510, "ligand's_intrinsic_charge_e": -0.17}], "angles_degrees": {"Cl–Ti–Cl": [110, 111], "Cl–Ti–O": [108, 109]}, "centre's_charge_e": {"intrinsic": 1.26, "Bader": 2.14}, "dipole_moment_D": 3.96, "highest_filled_level_eV": -9.01, "orbital_gap_eV": 6.17, "zero_point_energy_kJ_per_mol": 196.3, "entropy_at_298_K_J_per_mol_K": 435, "strongest_harmonic_infrared_bands_[cm⁻¹,km/mol]": [[494, 324], [634, 52], [1190, 592], [3050, 32], [3144, 30]], "atoms_Å": "Ti 0.000 0.000 0.000; Cl 1.966 0.871 0.417; Cl -1.365 1.538 -0.752; Cl 0.165 -1.637 -1.446; C -2.702 -0.227 2.655; C -1.384 -0.959 2.614; O -0.655 -0.616 1.462; H -3.248 -0.505 3.558; H -2.546 0.852 2.663; H -3.314 -0.481 1.789; H -1.530 -2.043 2.598; H -0.763 -0.712 3.480"}}, {"species": "TiCl3", "name": "titanium trichloride", "formula": "Cl3Ti", "spin": "doublet", "⟨S²⟩_in_ωB97M-V": 0.753, "starts_relaxed": {"by the learned potential": 16, "by DFT, until clearly higher": 5}, "in_PBE0-D3(BJ)": {"bonds_to_the_centre": [{"ligand": "Cl", "count": 3, "distances_Å": {"Ti–Cl": 2.19}, "bond_order": 0.99, "relaxed_force_constant_N_per_m": 248, "ligand's_intrinsic_charge_e": -0.4}], "angles_degrees": {"Cl–Ti–Cl": [120]}, "centre's_charge_e": {"intrinsic": 1.18, "Bader": 1.81}, "centre's_intrinsic_spin_population": 1.08, "dipole_moment_D": 0.0, "highest_filled_level_eV": -7.67, "orbital_gap_eV": 4.49, "zero_point_energy_kJ_per_mol": 9.9, "entropy_at_298_K_J_per_mol_K": 333, "strongest_harmonic_infrared_bands_[cm⁻¹,km/mol]": [[503, 340]], "atoms_Å": "Ti 0.000 0.000 0.000; Cl 0.498 -2.129 0.122; Cl -1.982 0.623 -0.694; Cl 1.484 1.506 0.572"}}, {"species": "OEt", "name": "ethoxyl radical", "formula": "C2H5O", "smiles": "CC[O]", "spin": "doublet", "⟨S²⟩_in_ωB97M-V": 0.754}], "notes_on_the_results": {"doubts": ["ωB97M-V's reaction energy is 42 kJ/mol below CCSD(T)'s 428 (both electronic), so the main value is unsure."]}, "run_times": ["search over shapes, conformers and spins, with the learned potential OrbMol-v2, 3 runs (4 to 12 atoms): 17 to 57 s each on 4 vCPUs (AMD EPYC).", "PBE0-D3(BJ) relaxations and vibrations, in the DFT code (12 atoms): 245 s on 8 vCPUs (AMD EPYC).", "single points in four functionals, with PBE0's charges and bond orders, in the DFT code (12 atoms): 118 s on 8 vCPUs (AMD EPYC).", "PBE0-D3(BJ) relaxations and vibrations, in the DFT code, 2 runs (4 to 8 atoms): 45 to 280 s each on 4 vCPUs (AMD EPYC).", "single points in four functionals, with PBE0's charges and bond orders, in the DFT code, 2 runs (4 to 8 atoms): 31 to 59 s each on 4 vCPUs (AMD EPYC).", "CCSD(T) in a triple-zeta basis, and MP2 in a quadruple-zeta one, in the DFT code (12 atoms): 110 s on 16 vCPUs (AMD EPYC).", "CCSD(T) in a triple-zeta basis, and MP2 in a quadruple-zeta one, in the DFT code, 2 runs (4 to 8 atoms): 27 to 104 s each on 8 vCPUs (AMD EPYC).", "PBE0-D3(BJ) single points of the two unrelaxed fragments, in the DFT code (4 atoms): 32 s on 4 vCPUs (AMD EPYC)."]}